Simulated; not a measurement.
{"formula": "YAgSn2S4", "space_group": "P2/m", "property": "phonon spectrum", "method": {"name": "harmonic phonons by finite displacements in r²SCAN", "program": "Our DFT code for the forces and phonopy 4.13 for the dynamical matrices, with our own scripts for the force constants, their interpolation and the sums", "known_error": "In our tests of r²SCAN, 11 of 136 crystals with a measured structure had an imaginary mode, and in 7 crystals whose lowest mode was at 20i to 73i cm⁻¹, VASP's lay within 9 cm⁻¹ of it. Those tests had phonopy's usual interpolation, and not this one, which hasn't been tested against measurement. It's least sure for the softest sound waves, which it can make too stiff or too soft, above all in layers, chains or molecules."}, "notes": ["The force constants are from frozen waves at 8 distinct wavevectors, on a superlattice that is at least 8 Å across.", "The LO–TO splitting is from Born charges and ε∞ found by perturbation theory in our DFT code with r²SCAN.", "The zone's boundary is listed only where a wave doubles the cell.", "A negative frequency is an imaginary one.", "Wavevectors q are in the reciprocal axes of the conventional cell.", "The values leave out spin–orbit coupling.", "The remaining notes are on the crystal's structure and ground state.", "r²SCAN puts Cu's and Ag's filled d levels too high, so such a compound's gap is typically 0.6 to 1.1 eV too narrow, and can close."], "caution": "Some of these results are doubtful; see the notes after them.", "structure": {"cell": {"a": 6.853, "b": 4.02, "c": 7.111, "beta": 109.16}, "sites": [["Ag", "1a", 0, 0, 0], ["Y", "1e", 0.5, 0.5, 0], ["Sn", "1f", 0, 0.5, 0.5], ["Sn", "1g", 0.5, 0, 0.5], ["S", "2m", 0.2632, 0, 0.7649], ["S", "2n", 0.2519, 0.5, 0.2365]], "relaxed_in": "r²SCAN", "starting_structure": "a calculated one from the Alexandria database"}, "values": {"has_imaginary_modes": true, "most_imaginary_frequency_cm-1": -58, "most_imaginary_at": "q = (1/2, 1/2, 0)", "highest_frequency_cm-1": 284, "optical_frequencies_at_gamma_cm-1": [-51, 28, 28, 43, 47, 60, 80, 84, 102, 120, 147, 156, 164, 165, 174, 176, 199, 210, 214, 216, 281], "frequencies_at_zone_boundary_cm-1": {"q = (1/2, 1/2, 0)": [-58, 8, 33, 34, 42, 54, 54, 57, 78, 90, 118, 124, 125, 150, 158, 161, 182, 185, 190, 205, 213, 232, 235, 245], "q = (1/2, 1/2, 1/2)": [-43, -18, 25, 37, 48, 49, 66, 69, 88, 95, 126, 131, 139, 140, 150, 167, 172, 174, 180, 191, 203, 211, 217, 277], "q = (0, 0, 1/2)": [-41, -24, 31, 37, 38, 42, 47, 62, 66, 80, 94, 107, 125, 131, 164, 169, 181, 181, 196, 200, 206, 223, 280, 281], "q = (0, 1/2, 1/2)": [-36, -20, 34, 35, 39, 57, 74, 77, 82, 99, 105, 106, 138, 149, 151, 161, 186, 189, 189, 201, 206, 228, 241, 241], "q = (0, 1/2, 0)": [-34, 26, 32, 35, 48, 51, 79, 88, 89, 111, 111, 125, 140, 144, 152, 154, 154, 172, 180, 187, 210, 215, 232, 265], "q = (1/2, 0, 0)": [9, 9, 30, 41, 45, 50, 50, 78, 79, 88, 95, 100, 105, 147, 168, 170, 180, 181, 200, 200, 206, 210, 270, 274], "q = (1/2, 0, 1/2)": [15, 20, 25, 39, 40, 49, 52, 53, 70, 84, 94, 102, 112, 123, 140, 153, 167, 173, 184, 200, 214, 220, 259, 276]}, "dispersion_cm-1": {"(ζ, 0, 0)": {"ζ = 0": [-33, 0, 0, 0, 28, 30, 46, 47, 60, 81, 102, 117, 126, 153, 156, 165, 168, 174, 192, 210, 214, 216, 262, 281], "ζ = 1/8*": [-26, 14, 17, 25, 32, 37, 48, 49, 59, 83, 97, 117, 124, 152, 158, 164, 173, 175, 189, 209, 213, 215, 263, 280], "ζ = 1/4*": [-14, 22, 33, 38, 39, 49, 54, 55, 59, 86, 88, 111, 122, 150, 163, 166, 177, 181, 184, 207, 210, 213, 265, 278], "ζ = 3/8*": [3, 25, 33, 40, 44, 46, 51, 68, 81, 86, 86, 100, 116, 148, 167, 171, 179, 179, 191, 205, 207, 211, 268, 276], "ζ = 1/2": [9, 9, 30, 41, 45, 50, 50, 78, 79, 88, 95, 100, 105, 147, 168, 170, 180, 181, 200, 200, 206, 210, 270, 274]}, "(0, ζ, 0)": {"ζ = 0": [-51, 0, 0, 0, 28, 33, 43, 54, 77, 80, 84, 120, 131, 147, 156, 164, 165, 176, 199, 210, 214, 216, 267, 281], "ζ = 1/8*": [-47, 22, 24, 35, 35, 47, 55, 63, 83, 85, 91, 123, 141, 147, 150, 163, 165, 175, 193, 206, 209, 210, 264, 275], "ζ = 1/4*": [-39, 33, 35, 38, 43, 57, 76, 83, 88, 89, 126, 126, 137, 150, 156, 165, 165, 169, 184, 192, 201, 205, 246, 272], "ζ = 3/8*": [-32, 25, 34, 37, 47, 60, 80, 86, 86, 106, 116, 134, 141, 143, 157, 158, 159, 174, 181, 182, 205, 208, 234, 268], "ζ = 1/2": [-34, 26, 32, 35, 48, 51, 79, 88, 89, 111, 111, 125, 140, 144, 152, 154, 154, 172, 180, 187, 210, 215, 232, 265]}, "(0, 0, ζ)": {"ζ = 0": [-48, 0, 0, 0, 28, 39, 47, 50, 60, 81, 86, 102, 135, 156, 164, 165, 174, 175, 191, 210, 214, 216, 272, 281], "ζ = 1/8*": [-43, 15, 18, 27, 33, 41, 49, 52, 58, 82, 86, 95, 138, 150, 158, 173, 175, 176, 188, 211, 213, 216, 273, 281], "ζ = 1/4*": [-36, 23, 34, 38, 42, 48, 51, 57, 65, 78, 80, 87, 131, 148, 162, 172, 175, 178, 185, 210, 212, 217, 276, 281], "ζ = 3/8*": [-37, 20, 30, 39, 39, 45, 50, 61, 64, 78, 90, 94, 125, 142, 167, 167, 180, 180, 187, 207, 208, 221, 278, 281], "ζ = 1/2": [-41, -24, 31, 37, 38, 42, 47, 62, 66, 80, 94, 107, 125, 131, 164, 169, 181, 181, 196, 200, 206, 223, 280, 281]}}, "density_of_states": {"bin_width_cm-1": 20, "percent_of_modes": [0, 9, 12, 7, 9, 6, 8, 8, 10, 8, 9, 2, 1, 5, 0], "percent_imaginary": 4.1}, "mean_frequency_cm-1": null, "zero_point_energy_meV_per_atom": null, "vibrational_entropy_J_per_K_mol_atoms": null, "isochoric_heat_capacity_J_per_K_mol_atoms": null}, "ground_state": {"method": "r²SCAN", "program": "our DFT code", "energy_above_hull_meV_per_atom": 119, "magnetic_order": "none"}, "notes_on_the_results": {"notes": ["For the interpolation, each force constant, apart from the dipoles' part, which is summed by Ewald's method, is shared among its pair's periodic images, with weights that fall as the seventh power of their distance, and the shares are then adjusted to meet Born and Huang's conditions of rotational invariance and zero stress. That leaves the modes at the superlattice's own wavevectors as they were calculated.", "There are imaginary modes at 6 of the 8 wavevectors that were calculated. The lowest calculated mode is 58i cm⁻¹ at q = (1/2, 1/2, 0). It has 62% of its kinetic energy on S and 38% on Sn. S moves furthest. So the crystal would distort at 0 K, unless zero-point motion prevents it. Heat can make such a structure stable, which harmonic phonons can't show.", "The optical frequencies at Γ are without the shift of the longitudinal modes, which takes none above the highest.", "The sums over the modes don't count as values, since they need every mode to be real. With every imaginary mode, which is 4.1% of all, taken as a real one of the same size, the sums over the zone give a mean frequency of 127 cm⁻¹, a zero-point energy of 23.5 meV per atom, and at 298 K an entropy of 42.7 and a heat capacity of 24.0 J/(K·mol of atoms).", "The dispersion's lines are in the reciprocal axes of the conventional cell, and run from Γ up to the wave that doubles the primitive cell. A point with * is interpolated, which is least sure for the lowest branches, and can make a real mode imaginary, or an imaginary one real. At ζ = 0 the longitudinal modes have their shift for that direction. On a superlattice under 10 Å across, a low mode with * can be off by half or more, as one was in our test of HfVGe."]}, "run_times": {"this_property": ["Our DFT code, r²SCAN single point (8 atoms, 288 k-points): 27 s on 4 vCPUs (Intel Xeon).", "Our DFT code, r²SCAN single point, 77 runs: from 7 s (8 atoms, 288 k-points) to 40 s (16 atoms, 144 k-points) on 16 vCPUs, summing to 22 min.", "Our DFT code, r²SCAN DFPT permittivity and Born charges with their ground state (8 atoms, 120 k-points, 576-point k-mesh for the density and further k-points of its own for the field's response): 66 s on 16 vCPUs (AMD EPYC).", "phonopy, phonon spectrum and thermal properties from given force constants (8 atoms): 2 s on 4 vCPUs (AMD EPYC).", "phonopy, phonon spectrum and thermal properties from given force constants (8 atoms): 7 s on 1 vCPU (Intel Xeon).", "phonopy, phonon density of states from given force constants (8 atoms): 2 s on 1 vCPU (Intel Xeon).", "phonopy, phonon dispersion from given force constants (8 atoms): 1 s on 1 vCPU (Intel Xeon).", "Together these used 6.2 vCPU-hours."]}}